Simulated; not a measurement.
{"formula": "Rb2Ag2PuTe4", "space_group": "C2/m", "property": "altermagnetism and spin splitting", "method": {"name": "r²SCAN+rVV10", "program": "dft", "known_error": "Its classing of a given order agreed with a second analysis for all 137 antiferromagnets in our tests, so it is as sure as the calculated order and structure."}, "notes": ["These values belong to the calculated collinear order, which may well not be the real one, and another order would have others.", "The values leave out spin–orbit coupling.", "The remaining notes are on the crystal's structure and ground state.", "A partly filled 5f shell has several states in r²SCAN, and a calculation can end in one that is up to 0.1 eV per atom above the lowest, with another gap and another ranking of the magnetic orders.", "The moments on plutonium are the spins alone, without the orbital moment, which opposes the spin and is usually as large or larger. The real moments on plutonium, and their order, may be quite different, or they may vanish. With five 5f electrons plutonium's real moment is about 1 μB at most, and with six it is zero, so a larger spin here doesn't mean a larger real moment.", "The ground state's band edges weren't searched for again with spin–orbit coupling, so its gap with that may be too wide. The ground state's two gaps alone don't show whether spin–orbit coupling has inverted the bands.", "r²SCAN+rVV10 can choose the wrong magnetic order, or give one to a crystal that really has none."], "caution": "The crystal's structure or ground state is in some doubt; see the notes after the results.", "values": {"is_altermagnet": false, "largest_spin_moment_within_a_sphere_μB": 4.68}, "structure": {"cell": {"a": 16.35, "b": 4.493, "c": 8.587, "beta": 109.59}, "sites": [["Rb", "4i", 0.133, 0, 0.5707], ["Ag", "4i", 0.3163, 0, 0.0151], ["Pu", "2a", 0, 0, 0], ["Te", "4i", 0.1956, 0, 0.1942], ["Te", "4i", 0.4868, 0, 0.2389]], "relaxed_in": "r²SCAN+rVV10", "starting_structure": "a calculated one from the Alexandria database"}, "ground_state": {"method": "r²SCAN+rVV10", "program": "dft", "energy_above_hull_meV_per_atom": 0, "magnetic_order": "antiferromagnetic"}, "notes_on_the_results": {"notes": ["In the calculated order, spins are opposed in all of the Pu–Pu pairs at 4.49 Å. The real crystal's pattern can be another.", "It isn't an altermagnet, since a translation takes one spin's atoms to the other's, which makes the two spins' bands the same at every k-point. None of the orders that were searched is one.", "The remaining notes are on the crystal's structure and ground state.", "In r²SCAN+rVV10, a gap as narrow as this crystal's is often half the real one, or less."]}}